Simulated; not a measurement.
{"formula": "HfTaCo", "space_group": "Fmmm", "property": "plasma frequency and Fermi velocity", "method": {"name": "r²SCAN", "program": "The DFT code and BoltzTraP2 26.3.1", "known_error": "In our tests on 28 metals, its plasma frequencies missed the measured ones by 13% in the median and were mostly too high, most of all in the magnets Fe and FeSn, at 1.7 and 2.6 times the measured."}, "notes": ["BoltzTraP2 interpolated the bands from 2385 irreducible k-points. The sums over the Fermi surface are at 300 K, without spin–orbit coupling. The plasma frequency is Drude's, unscreened. All electrons are taken to have one mean free path λ, which isn't calculated. Correlations that make electrons heavier are left out.", "The remaining notes are on the crystal's structure and ground state.", "r²SCAN puts the magnetic metals Cr, Fe and Co too low in energy beside many of their compounds, so one that has been made can seem unstable, most of all where that element is among its competing phases."], "values": {"plasma_frequency_eV": 2.63, "rms_fermi_velocity_1e5_m_per_s": 2.28, "resistivity_times_mean_free_path_1e-16_ohm_m2": 18.5, "lowest_plasma_frequency_eV": 2.29, "highest_plasma_frequency_eV": 2.98, "resistivity_times_mean_free_path_along_best_axis_1e-16_ohm_m2": 15.0, "resistivity_times_mean_free_path_along_worst_axis_1e-16_ohm_m2": 23.0}, "structure": {"cell": {"a": 5.179, "b": 8.517, "c": 8.875}, "sites": [["Hf", "8h", 0, 0.1696, 0], ["Ta", "8i", 0, 0, 0.3379], ["Co", "8f", 0.25, 0.25, 0.25]], "relaxed_in": "r²SCAN", "starting_structure": "a calculated one from the Open Quantum Materials Database"}, "ground_state": {"method": "r²SCAN", "program": "dft", "energy_above_hull_meV_per_atom": 104, "magnetic_order": "none"}, "notes_on_the_results": {"notes": ["The plasma frequency is 2.98 eV along b, 2.57 along c and 2.29 along a, with a root mean square of 2.63. On their own k-mesh, these sums have 0.83 states per eV and atom at the Fermi level.", "The resistivity times λ is 15.0 × 10⁻¹⁶ Ω m² along b, 19.1 along c and 23.0 along a, with a harmonic mean of 18.5."]}, "run_times": {"this_property": ["r²SCAN single point with band energies (6 atoms, 8×8×8 k-mesh, bands at 135 k-points): 20 s on 4 vCPUs (AMD EPYC).", "r²SCAN single point with band energies, 7 runs (6 atoms, 8×8×8 k-mesh): from 9 s (bands at 343 k-points) to 18 s (bands at 1,193 k-points) on 16 vCPUs (AMD EPYC), summing to 87 s.", "BoltzTraP2, band interpolation and Boltzmann transport, 4 runs (6 atoms, 6 bands): from 5 s (135 irreducible k-points) to 42 s (2,385 irreducible k-points) on 4 vCPUs (AMD EPYC), summing to 60 s.", "Together these used 29 vCPU-minutes."]}}